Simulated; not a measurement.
{"formula": "Mg2Te2O7", "space_group": "Cm", "property": "lattice thermal conductivity", "of": {"temperature_K": 600}, "method": {"name": "the phonons' Boltzmann equation with three-phonon, four-phonon and isotope scattering, and wave-like tunnelling between branches, on forces from r²SCAN", "program": "The DFT code, phono3py 4.13 and FourPhonon 1.3, with our own scripts for the force constants", "known_error": "In our test of r²SCAN near 300 K on 7 crystals with such strongly damped phonons, it was typically a factor of 1.4 from the measured value, and mostly too low."}, "notes": ["The crystal is taken as perfectly ordered, and any mixing of its elements on one kind of site, as in a solid solution, would usually lower the conductivity, and greatly if their masses differ widely.", "The conductivity is a mean over directions, for the perfect lattice as it is at 0 K, whether or not that survives to this temperature.", "The force constants were fitted to the forces in 142 randomly displaced supercells, with Born charges found by perturbation theory with r²SCAN.", "The strongest bonds set the cubic forces' share, which says little of a loosely held atom.", "The carriers' medians are weighted by the heat that each mode carries, and that of the free path needn't be the product of the other two. These medians follow whichever modes still carry the heat, so more scattering can raise them.", "Branches are counted from the lowest at each wavevector.", "The phonons' mesh has 882 wavevectors, and a listed mode's share of the heat is that of all its equivalent wavevectors together. The modes nearest Γ also stand for the longer waves that the mesh misses, so their shares, and those of the lowest frequencies, depend on the mesh. The four-phonon rates are sampled at random, so the lifetime and share of a mode that is scattered mostly that way can be far off.", "Tunnelling between branches is in the conductivity, and is left out of the shares of the heat and of the medians.", "An element's sites are numbered in the order in which the structure lists them.", "Wavevectors q are in the reciprocal axes of the conventional cell.", "The values leave out spin–orbit coupling.", "The remaining notes are on the crystal's structure and ground state.", "The gap in r²SCAN is typically 20 to 30% too narrow, by our tests."], "caution": "Some of these results are doubtful; see the notes after them.", "structure": {"cell": {"a": 6.773, "b": 8.132, "c": 5.298, "beta": 96.07}, "sites": [["Mg", "4b", 0, 0.1984, 0], ["Te", "2a", 0.2654, 0, 0.567], ["Te", "2a", 0.7218, 0, 0.371], ["O", "2a", 0.0524, 0, 0.3054], ["O", "2a", 0.0801, 0, 0.8094], ["O", "2a", 0.4293, 0, 0.2801], ["O", "4b", 0.2349, 0.3285, 0.1356], ["O", "4b", 0.386, 0.1922, 0.6793]], "relaxed_in": "r²SCAN", "starting_structure": "a calculated one from the Alexandria database"}, "values": {"conductivity_W_per_m_K": 2.0, "conductivity_by_axis_W_per_m_K": {"a": 2.6, "b": 1.9, "c": 1.8}, "principal_conductivities_W_per_m_K": [1.6, 1.9, 2.6], "isotopically_pure_conductivity_W_per_m_K": 2.0, "conductivity_in_100_nm_grains_W_per_m_K": 1.8, "conductivity_by_axis_within_one_100_nm_grain_W_per_m_K": {"a": 2.4, "b": 1.6, "c": 1.6}, "frequency_below_which_heat_is_carried_in_100_nm_grains_cm-1": {"50%": 66, "90%": 348}, "percent_of_heat_by_the_lowest_three_branches_in_100_nm_grains": 67, "lattice_thermal_diffusivity_mm2_per_s": 0.71, "isochoric_heat_capacity_MJ_per_m3_K": 2.87, "heat_carriers": {"median_free_path_nm": 6.7, "median_speed_km_per_s": 2.7, "median_lifetime_ps": 2.3, "percent_of_heat_capacity_that_carries_half_the_heat": 1.0}, "frequency_below_which_heat_is_carried_cm-1": {"50%": 58, "90%": 321}, "percent_of_heat_by_frequency_cm-1": {"0 to 50": 41, "50 to 100": 31, "100 to 150": 8, "150 to 200": 3, "200 to 250": 4, "250 to 300": 3, "300 to 350": 3, "350 to 400": 3, "400 to 450": 2, "over 450": 4}, "percent_of_heat_by_branch": {"1": 21, "2": 29, "3": 22, "4": 4, "5": 2, "6": 1, "7 to 33": 21}, "modes_that_carry_the_most_heat": [{"branch": 3, "at": "q = (0, 1/7, 0)", "equivalent_wavevectors": 2, "frequency_cm-1": 29, "speed_km_per_s": 4.8, "lifetime_ps": 18, "percent_of_heat": 2.9}, {"branch": 3, "at": "q = (1/7, 0, 0)", "equivalent_wavevectors": 2, "frequency_cm-1": 47, "speed_km_per_s": 6.3, "lifetime_ps": 7.4, "percent_of_heat": 2.7}, {"branch": 2, "at": "q = (0, 0, 1/9)", "equivalent_wavevectors": 2, "frequency_cm-1": 22, "speed_km_per_s": 3.0, "lifetime_ps": 25, "percent_of_heat": 2.2}, {"branch": 3, "at": "q = (0, 0, 1/9)", "equivalent_wavevectors": 2, "frequency_cm-1": 38, "speed_km_per_s": 5.2, "lifetime_ps": 8.8, "percent_of_heat": 2.1}, {"branch": 2, "at": "q = (0, 1/7, 1/9)", "equivalent_wavevectors": 4, "frequency_cm-1": 28, "speed_km_per_s": 3.0, "lifetime_ps": 15, "percent_of_heat": 2.0}, {"branch": 1, "at": "q = (0, 0, 1/9)", "equivalent_wavevectors": 2, "frequency_cm-1": 5, "speed_km_per_s": 4.6, "lifetime_ps": 9.6, "percent_of_heat": 1.8}, {"branch": 2, "at": "q = (0, 1/7, 0)", "equivalent_wavevectors": 2, "frequency_cm-1": 18, "speed_km_per_s": 3.0, "lifetime_ps": 27, "percent_of_heat": 1.7}, {"branch": 2, "at": "q = (1/7, 1/7, 0)", "equivalent_wavevectors": 4, "frequency_cm-1": 29, "speed_km_per_s": 3.0, "lifetime_ps": 12, "percent_of_heat": 1.6}], "heat_capacity_weighted_anharmonic_linewidth_percent_of_frequency": 6.2, "cubic_forces_at_classical_thermal_displacements_percent_of_harmonic": 20, "four_phonon_percent_of_heat_carrying_phonons_scattering": 20, "tunnelling_percent_of_conductivity": 31}, "ground_state": {"method": "r²SCAN", "program": "dft", "energy_above_hull_meV_per_atom": 59, "magnetic_order": "none"}, "notes_on_the_results": {"notes": ["The direction of the lowest principal value lies 15° from the normal to a and b.", "The conductivity would be 20% higher without four-phonon scattering, and 1% lower in the relaxation-time approximation.", "Our own correction for the longest sound waves, which phono3py's mesh samples poorly, gives 9% of the conductivity.", "The grains' walls are taken to scatter every phonon. The conductivity in grains includes 0.63 W/(m K) of tunnelling, which was calculated again with the walls' scattering added to the modes' widths. The values by axis within one grain include tunnelling.", "Tunnelling isn't calculated again for the mean values without four-phonon scattering and with one isotope of each element, but is held at 0.63 W/(m K).", "By the fitted force constants, the lowest optical mode at Γ is 74 cm⁻¹, with 71% of its kinetic energy on O (26% on O5 and 25% on O3) and 22% on Mg; and the lowest mode of the waves that double the cell, at q = (0, 0, 1/2), is 50 cm⁻¹, moving the atoms mostly along b, with 48% of its kinetic energy on Te (48% on Te1), 38% on O (20% on O5) and 14% on Mg. A mode can be low because its atoms are heavy, so these shares needn't show which atom is held most loosely.", "At 600 K its phonons are strongly damped. Heat then also shifts their frequencies, which is left out, and can change the value by a third or more.", "A separate calculation of its harmonic spectrum, by frozen waves, found no imaginary mode at its own wavevectors."]}, "run_times": {"this_property": ["Drawing of randomly displaced supercells: 1 s on 4 vCPUs (AMD EPYC).", "r²SCAN single point, 46 runs: from 4 s (55 atoms, 2×2×2 k-mesh) to 23 s (44 atoms, 12 k-points) on 16 vCPUs, summing to 7.3 min.", "r²SCAN single point, 100 runs: from 6 s (44 atoms, 4 k-points) to 33 s (55 atoms, 6 k-points) on 4 vCPUs, summing to 24 min.", "r²SCAN DFPT permittivity and Born charges with their ground state (11 atoms, 75 k-points, further k-points of its own for the field's response): 13 s on 16 vCPUs (Intel Xeon).", "phono3py and FourPhonon, phonon Boltzmann transport with three-phonon scattering and randomly sampled four-phonon processes, after a fit of force constants to given forces (11 atoms, 882 three-phonon q-points): 7.1 min on 16 vCPUs (AMD EPYC).", "Together these used 5.5 vCPU-hours."]}}